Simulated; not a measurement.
{"formula": "YAuTe2", "space_group": "Ima2", "property": "dielectric response", "method": {"name": "r²SCAN perturbation theory for the field, and r²SCAN+rVV10 finite displacements for the vibrations, at 0 K", "program": "dft"}, "notes": ["The indices and the reflectance, at normal incidence, hold well below the gap and above the vibrations, and the polarisability is by Clausius and Mossotti's relation. A single permittivity is a mean over directions, and the single index and the reflectance follow from the mean electronic permittivity. The principal indices are listed lowest first, and the birefringence is their spread.", "Tensors have x along a and y in the plane of a and b, and a Born tensor is that of the atom at its site's listed position, with a row for each direction of the field. An element's sites are numbered in the structure's order.", "The listed frequencies are harmonic, at Γ and transverse, with each degenerate set given once. Stability away from Γ wasn't calculated.", "The static permittivity is for a cell that keeps its shape, so it leaves out any part from a piezoelectric strain.", "The remaining notes are on the crystal's structure and ground state.", "The ground state's two gaps alone don't show whether spin–orbit coupling has inverted the bands.", "Without spin–orbit coupling, a narrow gap in r²SCAN+rVV10 of a compound of Sb, Te, Hg or Tl can be too wide as well as too narrow.", "With spin–orbit coupling a gap in r²SCAN+rVV10 is usually too narrow, unless the bands are inverted, so it needn't be nearer the real one than the gap without."], "caution": "Some of these results are doubtful; see the notes after them.", "values": {"static_permittivity": 28.8, "electronic_permittivity": 23.1, "ionic_permittivity": 5.66, "refractive_index": 4.81, "principal_refractive_indices": [3.535, 5.205, 5.458], "birefringence": 1.923, "reflectance_below_the_gap": 0.43, "electronic_polarisability_Å3_per_formula_unit": 23.1, "static_permittivity_tensor": [[36.4, 0, 0], [0, 34.0, 0], [0, 0, 15.9]], "electronic_permittivity_tensor": [[29.8, 0, 0], [0, 27.1, 0], [0, 0, 12.5]], "born_charges_e": [{"site": "Y", "mean": 3.53, "tensor": [[3.69, 0, 0], [0, 4.13, 0.21], [0, -0.24, 2.76]]}, {"site": "Au", "mean": 0.6, "tensor": [[0.58, -0.97, 0], [-1.05, 0.37, 0], [0, 0, 0.84]]}, {"site": "Te1", "mean": -2.39, "tensor": [[-2.39, 0.26, 0], [0.23, -2.57, 0], [0, 0, -2.22]]}, {"site": "Te2", "mean": -1.73, "tensor": [[-1.89, 0, 0], [0, -1.92, -0.22], [0, 0.01, -1.38]]}], "infrared_active_frequencies_cm-1": [29, 50, 59, 67, 79, 89, 95, 97, 121, 122, 131, 137, 151, 152, 164, 174, 177], "permittivity_that_each_adds": [0.08, 0.67, 0.38, 0.01, 0.36, 0.0, 0.01, 0.14, 0.11, 0.18, 0.06, 1.31, 1.38, 0.02, 0.01, 0.49, 0.46], "other_optical_frequencies_cm-1": [55, 99, 137, 166], "highest_polar_longitudinal_frequency_cm-1": 185}, "structure": {"cell": {"a": 8.139, "b": 4.108, "c": 13.119}, "sites": [["Y", "4b", 0.25, 0.0124, 0], ["Au", "4a", 0, 0, 0.1868], ["Te", "4a", 0, 0, 0.4119], ["Te", "4b", 0.25, 0.5642, 0.1835]], "relaxed_in": "r²SCAN+rVV10", "starting_structure": "a calculated one from the Alexandria database"}, "ground_state": {"method": "r²SCAN+rVV10", "program": "dft", "energy_above_hull_meV_per_atom": 32, "magnetic_order": "none"}, "notes_on_the_results": {"notes": ["The least direct gap is only 0.59 eV in r²SCAN+rVV10, whose gaps are usually too narrow, so the electronic permittivity and the figures that grow with it may be too large. In our tests r²SCAN's ε∞ was 7% above measurement in GaAs, but 29% in Cu₂O, whose band edge has d states.", "Of the 5.66 that the ions add to the mean permittivity, 1.38 comes from the vibration at 151 cm⁻¹ (kinetic energy 55% Y and 42% Te), 1.31 from that at 137 cm⁻¹ (55% Y and 44% Te) and 0.67 from that at 50 cm⁻¹ (48% Te, 29% Au and 23% Y). The polar vibrations' mean frequency, weighted by what each adds and taken over inverse squares, is 93 cm⁻¹. That leaves out those under 50 cm⁻¹, which together add only 0.08.", "The lowest optical vibration's kinetic energy is 63% Te and 32% Y, and the highest one's 58% Y and 34% Te.", "Spin–orbit coupling more than halves the gap in r²SCAN+rVV10, so these values, which leave it out, may be far off.", "With so narrow a gap the electronic permittivity can be far off."], "on_the_method": {"known_error": "In our tests against measurements, in r²SCAN, electronic permittivities over 5, in transition metals' compounds, were typically 16% too high (12 crystals), and static ones from 20 to 40 were 16% off (20, mostly measured at room temperature)."}}, "run_times": {"this_property": ["r²SCAN+rVV10 finite-difference Γ-point phonons with their ground state (8 atoms, 189 k-points): 54 s on 16 vCPUs (AMD EPYC).", "r²SCAN DFPT permittivity and Born charges with their ground state (8 atoms, 189 k-points, 1,125-point k-mesh for the density and further k-points of its own for the field's response): 2.0 min on 16 vCPUs (AMD EPYC).", "Together these used 47 vCPU-minutes."]}}